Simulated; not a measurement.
{"material": "amorphous Ta₅₉Ge₄₁ oxide", "family": "optical oxide films and glasses", "design": {"base": "Ta", "second": "Ge", "second_percent": 41, "third": null, "third_percent": 0, "fourth": null, "fourth_percent": 0}, "nominal_atomic_percent": {"Ge": 12.44, "O": 69.65, "Ta": 17.91}, "method": "One cell of this glass, which learned potentials quenched from the melt and DFT then relaxed. One cell's values scatter about the glass's. Springs kept the hot anions from pairing. So fast a quench leaves more disorder than a real glass has, and the composition may really crystallise or unmix. VASP then calculated the cells in r²SCAN+rVV10 at one k-point, without spin. A cell counts as relaxed if no force is over 0.15 eV/Å. A learned potential proposes how the ions follow a strain or a field, and directions in which it slides are pinned. That can leave one cell's modulus a fifth too high. The moduli are Voigt's averages, an upper bound. Neighbours are counted within 1.32 times the cation's usual distance to its three nearest anions, and their means are over the cations. The mean bond length averages each kind of bond's median. The formation energy is from the elements' crystals and molecules, whose runs had their own cutoff and k-meshes, with no correction. The electrons' responses are plain r²SCAN's. The spectrum is of independent electrons on a finer mesh, with the empty bands raised by HSE06's shift. Tauc's line is fitted where α is 30,000 to 200,000 per cm, and no gap is given where it ends well below the cells' lowest transitions. The index is at 633 nm, from ε∞ in a finite field, with that spectrum's dispersion.", "check_against_measurements": {"summary": "Against measurements on dense films and bulk glasses of oxides and oxynitrides, this method's mean error, and its root-mean-square error in a change, were: density 1% low and 5% (45 cases); Young's modulus 18% low and 21% (29 cases); index 1% high and 3% (34 cases); dielectric constant κ 3% low and 37% (76 cases); Tauc gap 13% low and 23% (31 cases, and 1 with no value). Over amorphous materials of all sorts, they were 1% high and 2% for 50 bond lengths, and 1% high and 13% for 53 coordination numbers. No formation energy or thermal conductivity was compared.", "properties": {"density": {"bar": "met", "least_change_taken_as_resolved": "12%"}, "Young's modulus": {"bar": "missed, with an error in a change of 21% (23% among films), against a bar of 11% and 64% for predicting no change", "least_change_taken_as_resolved": "26%"}, "refractive index": {"bar": "missed, with an error in a change of 4.1% among films, against a bar of 3.5% and 19% for predicting no change", "least_change_taken_as_resolved": "7%"}, "dielectric constant κ": {"bar": "missed, with an error in a change of 37% (45% among films), against a bar of 15% and 90% for predicting no change", "least_change_taken_as_resolved": "57%"}, "Tauc gap": {"bar": "missed, with an error in a change of 23%, against a bar of 9% and 39% for predicting no change", "least_change_taken_as_resolved": "26%"}, "mean bond length": {"bar": "missed, with an error in a change of 2.7% among films, against a bar of 2% and 22% for predicting no change", "least_change_taken_as_resolved": "4%"}, "mean coordination number": {"bar": "missed, with an error in a change of 13% (15% among films), against a bar of 10% and 69% for predicting no change", "least_change_taken_as_resolved": "17%"}}}, "atoms_in_the_cell": {"Ge": 13, "O": 71, "Ta": 18}, "density_g_per_cm3": 5.656, "youngs_modulus_gpa": 66.841, "mean_coordination": 5.0, "mean_bond_length_angstrom": 1.882, "formation_energy_ev_per_atom": -2.499, "bulk_modulus_gpa": 44.354, "shear_modulus_gpa": 26.761, "failures": [], "structure_from_the_learned_potential": {"cubic_cell_side_angstrom": 11.648, "positions_angstrom": {"Ge": [[11.048, 11.485, 5.262], [9.346, 0.337, 8.87], [5.68, 9.319, 8.728], [11.105, 6.938, 10.047], [3.843, 3.419, 5.893], [0.117, 5.577, 1.199], [5.923, 1.447, 0.922], [9.066, 0.774, 0.495], [1.354, 10.447, 10.557], [8.846, 6.32, 1.993], [8.836, 9.034, 8.971], [0.054, 2.473, 11.638], [5.137, 1.033, 3.917]], "O": [[1.054, 6.9, 9.344], [2.465, 11.513, 11.342], [2.84, 7.139, 11.56], [10.005, 2.181, 11.555], [4.501, 11.595, 5.15], [11.123, 8.63, 2.382], [3.003, 1.998, 6.308], [2.166, 9.269, 9.574], [2.516, 8.593, 2.395], [10.333, 5.402, 2.145], [8.295, 6.452, 3.615], [7.229, 9.468, 9.55], [2.918, 0.994, 8.814], [4.842, 1.142, 11.222], [0.437, 4.173, 0.233], [6.869, 1.264, 4.488], [0.67, 2.704, 7.439], [4.027, 6.137, 8.926], [8.01, 0.987, 7.891], [8.487, 5.769, 6.102], [9.542, 10.716, 1.117], [3.802, 6.844, 3.769], [5.455, 3.057, 1.541], [1.749, 3.079, 3.098], [4.566, 2.851, 4.255], [5.131, 6.952, 1.396], [6.729, 5.656, 8.323], [1.105, 2.037, 10.308], [10.491, 1.681, 8.731], [3.748, 4.961, 1.915], [9.923, 5.783, 9.613], [5.359, 1.602, 7.193], [11.388, 6.971, 0.144], [7.423, 1.282, 0.133], [1.241, 7.581, 4.664], [6.998, 3.545, 5.995], [5.948, 8.214, 7.384], [2.865, 2.567, 0.711], [0.345, 1.083, 4.402], [3.507, 7.147, 6.648], [11.244, 0.257, 6.901], [7.673, 5.427, 1.029], [10.063, 8.532, 10.268], [8.855, 7.598, 8.017], [5.743, 0.434, 2.34], [2.687, 4.634, 5.278], [4.88, 10.681, 7.999], [8.665, 3.64, 8.109], [0.37, 9.682, 0.101], [0.357, 11.282, 9.411], [1.482, 6.108, 2.115], [9.769, 2.459, 5.658], [5.401, 4.935, 11.136], [4.596, 8.506, 9.813], [0.036, 9.911, 4.899], [3.527, 3.354, 9.83], [2.076, 11.393, 6.943], [10.605, 4.943, 7.243], [8.936, 7.852, 1.15], [4.612, 4.355, 7.195], [6.285, 3.119, 9.204], [1.399, 10.824, 2.848], [3.381, 1.126, 2.926], [9.156, 11.509, 10.518], [5.929, 6.06, 5.514], [0.423, 1.4, 1.366], [8.972, 1.332, 2.299], [6.116, 4.966, 3.236], [8.429, 3.614, 3.78], [9.436, 0.036, 4.694], [9.51, 10.38, 8.123]], "Ta": [[0.967, 0.908, 8.106], [8.845, 5.649, 7.919], [7.471, 5.006, 4.63], [3.441, 3.162, 2.382], [5.85, 5.175, 1.399], [5.371, 6.448, 7.173], [8.627, 1.698, 4.071], [10.3, 9.106, 0.697], [6.959, 2.508, 7.555], [0.912, 9.082, 3.431], [2.689, 6.506, 5.143], [10.453, 3.083, 7.252], [2.913, 7.548, 9.793], [3.24, 6.957, 1.842], [1.422, 1.064, 2.899], [3.09, 1.571, 10.672], [3.9, 0.316, 6.941], [4.936, 4.417, 9.44]]}}, "structure_relaxed_by_dft": {"cubic_cell_side_angstrom": 11.615, "positions_angstrom": {"Ge": [[11.038, 11.487, 5.261], [9.392, 0.323, 8.815], [5.661, 9.308, 8.752], [11.053, 6.894, 10.039], [3.838, 3.4, 5.873], [0.141, 5.564, 1.219], [5.921, 1.418, 0.913], [9.056, 0.784, 0.474], [1.334, 10.416, 10.523], [8.839, 6.292, 1.999], [8.813, 9.012, 8.958], [0.043, 2.494, 11.584], [5.117, 0.994, 3.897]], "O": [[1.028, 6.846, 9.313], [2.465, 11.471, 11.305], [2.805, 7.116, 11.535], [9.955, 2.226, 11.506], [4.479, 11.518, 5.131], [11.071, 8.589, 2.389], [2.977, 1.982, 6.28], [2.137, 9.23, 9.534], [2.53, 8.597, 2.412], [10.327, 5.376, 2.174], [8.275, 6.443, 3.619], [7.217, 9.477, 9.564], [2.909, 0.987, 8.783], [4.84, 1.123, 11.178], [0.458, 4.193, 0.196], [6.841, 1.259, 4.473], [0.695, 2.754, 7.423], [4.028, 6.113, 8.91], [8.041, 0.953, 7.833], [8.443, 5.733, 6.111], [9.491, 10.701, 1.128], [3.803, 6.824, 3.771], [5.445, 3.024, 1.551], [1.736, 3.092, 3.063], [4.567, 2.831, 4.245], [5.144, 6.936, 1.384], [6.684, 5.619, 8.328], [1.109, 2.045, 10.257], [10.491, 1.723, 8.737], [3.743, 4.961, 1.866], [9.845, 5.741, 9.649], [5.334, 1.58, 7.138], [11.358, 6.955, 0.165], [7.409, 1.267, 0.092], [1.219, 7.552, 4.663], [6.968, 3.532, 5.961], [5.956, 8.207, 7.402], [2.864, 2.539, 0.728], [0.385, 1.1, 4.394], [3.489, 7.135, 6.641], [11.17, 0.332, 6.904], [7.677, 5.389, 1.027], [10.043, 8.503, 10.246], [8.8, 7.567, 8.016], [5.73, 0.392, 2.321], [2.68, 4.596, 5.223], [4.846, 10.644, 7.995], [8.632, 3.606, 8.077], [0.369, 9.652, 0.119], [0.333, 11.26, 9.382], [1.5, 6.098, 2.148], [9.74, 2.484, 5.633], [5.429, 4.886, 11.095], [4.569, 8.479, 9.816], [0.062, 9.908, 4.909], [3.529, 3.335, 9.797], [2.025, 11.373, 6.925], [10.567, 4.961, 7.27], [8.899, 7.82, 1.143], [4.589, 4.35, 7.175], [6.273, 3.056, 9.153], [1.347, 10.801, 2.798], [3.377, 1.121, 2.928], [9.194, 11.469, 10.471], [5.899, 6.06, 5.507], [0.395, 1.398, 1.331], [8.936, 1.353, 2.267], [6.075, 4.938, 3.232], [8.408, 3.625, 3.744], [9.429, 0.061, 4.665], [9.516, 10.323, 8.071]], "Ta": [[0.968, 0.964, 8.118], [8.783, 5.624, 7.932], [7.432, 4.999, 4.619], [3.449, 3.177, 2.397], [5.849, 5.149, 1.38], [5.335, 6.459, 7.167], [8.598, 1.712, 4.043], [10.254, 9.089, 0.7], [6.959, 2.455, 7.502], [0.9, 9.057, 3.427], [2.667, 6.476, 5.13], [10.434, 3.095, 7.231], [2.88, 7.508, 9.759], [3.256, 6.963, 1.84], [1.421, 1.069, 2.859], [3.089, 1.571, 10.649], [3.861, 0.294, 6.915], [4.954, 4.385, 9.391]]}}, "run_times": ["melt and quench on the learned potential PET-MAD-S 1.6 (with VASP's single points, to correct its pressure), 6 runs (99 to 102 atoms): 7,364 to 14,751 s each on 4 vCPUs (AMD EPYC, Intel Xeon).", "r²SCAN+rVV10 relaxation in VASP, 6 runs (99 to 102 atoms): 815 to 3,413 s each on 16 vCPUs (AMD EPYC, Intel Xeon).", "r²SCAN response to a field in VASP, 4 runs (99 to 102 atoms): 3,053 to 3,814 s each on 16 vCPUs (AMD EPYC, Intel Xeon).", "r²SCAN response to a field in VASP (again, by damped steps, as the Born charges had missed their sum rule), 2 runs (99 atoms): 4,432 to 5,029 s each on 16 vCPUs (AMD EPYC).", "r²SCAN+rVV10 force constants in VASP, 4 runs (99 to 102 atoms): 1,344 to 2,083 s each on 16 vCPUs (AMD EPYC, Intel Xeon).", "r²SCAN+rVV10 elastic constants in VASP, 6 runs (99 to 102 atoms): 1,736 to 2,573 s each on 16 vCPUs (AMD EPYC, Intel Xeon).", "HSE06 levels in VASP, 4 runs (99 to 102 atoms): 267 to 414 s each on 16 vCPUs (AMD EPYC).", "r²SCAN optical spectrum in VASP, 4 runs (99 to 102 atoms): 543 to 888 s each on 16 vCPUs (AMD EPYC, Intel Xeon)."]}